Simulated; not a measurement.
{"reaction": "PCl2(NiPr2) → PCl2 + NiPr2", "what": "Loss of NiPr2 from dichloro(diisopropylamino)phosphine as a radical, in the gas", "ligands": {"NiPr2": "diisopropylamido"}, "about": "Each species is calculated as one uncharged molecule in vacuum, in its lowest form found, whatever its form in a real solid, liquid or vapour. Molecules are chosen to fill series, and some have never been made.", "series": ["Loss of NiPr2 from MCl2(NiPr2) as a radical, in the gas", "Loss of X from PCl2X as a radical, in the gas", "Loss of NiPr2 from P(NiPr2)Z2 as a radical, in the gas"], "method": {"program": "The DFT code, in Gaussian basis sets, with all electrons and scalar relativity (X2C).", "structures": "Shapes, conformers and spins were searched with the learned potential OrbMol-v2. The lowest few of each spin were then relaxed in PBE0-D3(BJ), which also gave the harmonic vibrations. That used x2c-TZVPPall on C and H, and the energies' basis on other atoms.", "energies": "Single points on those structures, each with a search for lower electronic states, in x2c-TZVPPall (quadruple zeta from K on) with added diffuse functions, and with no counterpoise correction. Open shells are unrestricted, and so is a singlet where that lowers it. Each species has the spin that is lowest in ωB97M-V, which is the main method. ωB97M(2) is a double hybrid.", "CCSD(T)": "On restricted Hartree–Fock orbitals, in x2c-TZVPPall, plus MP2's change on going to x2c-QZVPPall with added diffuse functions. Hf to Hg instead have cc-pwCVTZ-PP and cc-pwCVQZ-PP, with core potentials. The valence is correlated, with any shells just under it, and the rest is frozen. It isn't extrapolated to a complete basis.", "thermal_terms": "An ideal gas at 1 bar, of rigid rotors with PBE0-D3(BJ)'s unscaled harmonic vibrations. The entropy of modes under about 100 cm⁻¹ is damped by Grimme's formula. Only one conformer counts, so entropies and free energies of floppy molecules are rough. All the methods share these terms, and the spin–orbit shift.", "charges_and_bond_orders": "Intrinsic charges and spin populations come from the DFT code's own form of intrinsic atomic orbitals, and bond orders are Wiberg–Mayer indices in similar orbitals.", "spin_orbit_coupling": "Only degenerate radicals' first-order lowering is counted, from their PBE0 orbitals, or for a free atom from the DFT code's built-in PBE atom."}, "check_against_measurements": "This reaction counts as unchecked, as the check had too few cases like it. On 36 measured main-group bond enthalpies (nearly all to H, halogens or alkyls, and none of them to Ga or In), ωB97M-V is off by a mean of 10 kJ/mol (3.1%), and passes the marks that were set beforehand.", "check_of_the_search": "Of 139 random reactions that were searched again, with 2.5 times the effort and other random starts, 0 of 263 species and 2 of 32 saddles came out over 4 kJ/mol lower. The largest fall in a barrier was 41 kJ/mol (13%). The reaction enthalpies moved by a mean of 0.1 kJ/mol (0.04%). That leaves out 1 whose repeat hadn't ended.", "products_less_reactants": {"enthalpy_at_298_K_kJ_per_mol": {"ωB97M-V": 305.6, "PBE0-D3(BJ)": 287.3, "r²SCAN-D4": 269.4, "ωB97M(2)": 309.6, "CCSD(T)": 301.4}, "agreement": "The 5 values agree on its sign. They span 40 kJ/mol, or 13% of ωB97M-V's.", "its_parts_kJ_per_mol": {"ωB97M-V electronic energy": 318.0, "spin–orbit shift": 0.0, "PBE0-D3(BJ) zero-point energy": -13.9, "heating to 298 K": 1.4}, "PBE0-D3(BJ)_entropy_at_298_K_J_per_mol_K": 202, "ωB97M-V_Gibbs_energy_at_1_bar_kJ_per_mol": {"298 K": 245, "500 K": 203, "700 K": 162}, "D3(BJ)_dispersion's_part_of_PBE0's_value_kJ_per_mol": 26.3}, "the_broken_bond_in_PBE0-D3(BJ)": {"ligand": "NiPr2", "distances_Å": {"P–N": 1.647}, "bond_order": 1.06, "relaxed_force_constant_N_per_m": 486, "ligand's_intrinsic_charge_e": -0.18, "ligand's_Bader_charge_e": -0.64, "electronic_energy_to_part_the_unrelaxed_fragments_kJ_per_mol": 329, "their_relaxation_afterwards_kJ_per_mol": {"the rest": -8, "the ligand": -22}}, "ceilings_on_the_rate": {"method": "A rough ceiling, as no path was searched: the equilibrium constant, times the rate at which the two products would rejoin if every collision of hard spheres 5 Å across did so, and at most kT/h. A barrier to rejoining, a change of spin or the need to line up makes the real rate lower, perhaps by powers of ten. It's the forward rate alone, in the high-pressure limit, so a small molecule at a reactor's pressure can be far slower, and a surface far faster. The rates aren't checked against measurements, and an error of 10 kJ/mol changes one 8-fold at 300 °C. The methods share their entropies, whose error can be tenfold too, and isn't in the spread.", "200 °C": {"log10_of_the_rate_per_s": {"ωB97M-V": -13.3, "PBE0-D3(BJ)": -11.3, "r²SCAN-D4": -9.4, "ωB97M(2)": -13.8, "CCSD(T)": -12.9}, "spread_across_methods_in_powers_of_ten": 4.4, "in_ωB97M-V": {"set_by": "the products' parting", "ΔH_kJ_per_mol": 304, "log10_of_the_prefactor_of_exp(−ΔH/RT)_per_s": 20.2}}, "300 °C": {"log10_of_the_rate_per_s": {"ωB97M-V": -7.5, "PBE0-D3(BJ)": -5.8, "r²SCAN-D4": -4.2, "ωB97M(2)": -7.8, "CCSD(T)": -7.1}, "spread_across_methods_in_powers_of_ten": 3.7, "in_ωB97M-V": {"set_by": "the products' parting", "ΔH_kJ_per_mol": 303, "log10_of_the_prefactor_of_exp(−ΔH/RT)_per_s": 20.1}}, "400 °C": {"log10_of_the_rate_per_s": {"ωB97M-V": -3.4, "PBE0-D3(BJ)": -1.9, "r²SCAN-D4": -0.6, "ωB97M(2)": -3.7, "CCSD(T)": -3.0}, "spread_across_methods_in_powers_of_ten": 3.1, "in_ωB97M-V": {"set_by": "the products' parting", "ΔH_kJ_per_mol": 302, "log10_of_the_prefactor_of_exp(−ΔH/RT)_per_s": 20.0}}}, "species": [{"species": "PCl2(NiPr2)", "name": "dichloro(diisopropylamino)phosphine", "formula": "C6H14Cl2NP", "spin": "singlet", "starts_relaxed": {"by the learned potential": 40, "by DFT, until clearly higher": 1}, "in_PBE0-D3(BJ)": {"bonds_to_the_centre": [{"ligand": "Cl", "count": 2, "distances_Å": {"P–Cl": 2.09}, "bond_order": 0.84, "relaxed_force_constant_N_per_m": 177, "ligand's_intrinsic_charge_e": -0.3}, {"ligand": "NiPr2", "count": 1, "distances_Å": {"P–N": 1.647}, "bond_order": 1.06, "relaxed_force_constant_N_per_m": 486, "ligand's_intrinsic_charge_e": -0.18}], "angles_degrees": {"Cl–P–Cl": [97], "Cl–P–N": [103]}, "centre's_charge_e": {"intrinsic": 0.79, "Bader": 1.8}, "dipole_moment_D": 3.71, "highest_filled_level_eV": -7.17, "orbital_gap_eV": 6.42, "zero_point_energy_kJ_per_mol": 524.0, "entropy_at_298_K_J_per_mol_K": 475, "strongest_harmonic_infrared_bands_[cm⁻¹,km/mol]": [[451, 92], [536, 93], [1007, 69], [1211, 89], [3129, 75]], "atoms_Å": "P 0.000 0.000 0.000; Cl 0.800 -1.434 1.293; Cl 1.205 -0.462 -1.645; C -2.153 -2.060 -2.324; C -1.626 -2.029 -0.898; C -2.481 -2.849 0.055; N -1.452 -0.655 -0.418; C -2.645 0.205 -0.298; C -2.578 1.404 -1.230; C -2.907 0.616 1.143; H -1.495 -1.498 -2.988; H -3.159 -1.641 -2.395; H -2.203 -3.091 -2.680; H -0.626 -2.466 -0.905; H -2.533 -3.884 -0.289; H -2.054 -2.840 1.058; H -3.505 -2.471 0.109; H -3.478 -0.423 -0.622; H -3.508 1.974 -1.188; H -1.763 2.073 -0.943; H -2.410 1.087 -2.260; H -3.841 1.175 1.217; H -2.971 -0.258 1.791; H -2.104 1.257 1.514"}}, {"species": "PCl2", "name": "phosphorus dichloride", "formula": "Cl2P", "spin": "doublet", "⟨S²⟩_in_ωB97M-V": 0.753, "starts_relaxed": {"by the learned potential": 8, "by DFT, until clearly higher": 3}, "in_PBE0-D3(BJ)": {"bonds_to_the_centre": [{"ligand": "Cl", "count": 2, "distances_Å": {"P–Cl": 2.034}, "bond_order": 1.05, "relaxed_force_constant_N_per_m": 269, "ligand's_intrinsic_charge_e": -0.21}], "angles_degrees": {"Cl–P–Cl": [102]}, "centre's_charge_e": {"intrinsic": 0.42, "Bader": 1.13}, "centre's_intrinsic_spin_population": 0.84, "dipole_moment_D": 0.57, "highest_filled_level_eV": -6.64, "orbital_gap_eV": 3.46, "zero_point_energy_kJ_per_mol": 7.6, "entropy_at_298_K_J_per_mol_K": 287, "strongest_harmonic_infrared_bands_[cm⁻¹,km/mol]": [[207, 1], [524, 145], [534, 38]], "atoms_Å": "P 0.000 0.000 0.000; Cl -0.631 -0.293 1.912; Cl 1.690 -1.129 -0.078"}}, {"species": "NiPr2", "name": "diisopropylaminyl radical", "formula": "C6H14N", "smiles": "CC(C)[N]C(C)C", "spin": "doublet", "⟨S²⟩_in_ωB97M-V": 0.754}], "run_times": ["search over shapes, conformers and spins, with the learned potential OrbMol-v2, 3 runs (3 to 24 atoms): 11 to 195 s each on 4 vCPUs (AMD EPYC).", "PBE0-D3(BJ) relaxations and vibrations, in the DFT code, 2 runs (21 to 24 atoms): 71 to 284 s each on 8 vCPUs (AMD EPYC).", "single points in four functionals, with PBE0's charges and bond orders, in the DFT code, 2 runs (21 to 24 atoms): 65 to 179 s each on 8 vCPUs (AMD EPYC).", "PBE0-D3(BJ) relaxations and vibrations, in the DFT code (3 atoms): 29 s on 4 vCPUs (AMD EPYC).", "single points in four functionals, with PBE0's charges and bond orders, in the DFT code (3 atoms): 11 s on 4 vCPUs (AMD EPYC).", "CCSD(T) in a triple-zeta basis, and MP2 in a quadruple-zeta one, in the DFT code (24 atoms): 22 s on one H200.", "CCSD(T) in a triple-zeta basis, and MP2 in a quadruple-zeta one, in the DFT code (3 atoms): 9 s on 4 vCPUs (AMD EPYC).", "CCSD(T) in a triple-zeta basis, and MP2 in a quadruple-zeta one, in the DFT code, in which at least one calculation stopped for want of memory (21 atoms): 104 s on 16 vCPUs (AMD EPYC).", "CCSD(T) in a triple-zeta basis, and MP2 in a quadruple-zeta one, in the DFT code (21 atoms): 586 s on 32 vCPUs (AMD EPYC).", "PBE0-D3(BJ) single points of the two unrelaxed fragments, in the DFT code (21 atoms): 10 s on 8 vCPUs (AMD EPYC)."]}